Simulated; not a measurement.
{"series": "Displacing O, bonded to 3 Hf, in HfO2 (monoclinic baddeleyite structure)", "what_changes": "the kick's direction (indexed in axes of about 5.1, 5.2 and 5.3 Å, with β = 99°)", "about": "These values are gathered from the members' own records, and the series may have further members that aren't given here. A pair of members is compared in the methods that have both. The methods disagree on it if two put it in opposite orders, each by more than any stated margin, and it's otherwise too close to tell if one is within that margin. Signs are counted likewise. A percentage is null where the mean size is within the margin. Agreement between methods doesn't show that they're right.", "quantities": [{"quantity": "the threshold displacement energy for any lasting damage, in eV", "methods_and_checks": ["Molecular dynamics in r²SCAN, in VASP, from rest, in cells of about 140 to 200 atoms. The damage may be among any of the crystal's elements, and not only the struck one. In oxides this method missed its check against measurements. It sets r²SCAN's least threshold for a vacancy and an interstitial, over 10 to 16 directions, against one study's least threshold for each atom, as measured by irradiation with electrons: Al in Al2O3, 16.4 against 18 eV (−9%, Radiation Effects 74, 181 (1983)); O in Al2O3, 21.6 against 76 eV (−72%, Radiation Effects 74, 181 (1983)); O in MgO, 19.7 against 49 eV (−60%, J. Chem. Phys. 90, 807 (1989)). Other measurements for O in Al2O3 run from 40 to 90 eV. The median error is 60%, against a pass mark of 25%. Of the 3 pairs whose measured values differ by a factor of 1.5 or more, 3 are in the right order, against a mark of 80%, and the error in their log ratios is 81% of those ratios' size, against a mark of 50%. That is 3 of the 6 atoms that were planned, and the rest were left out for their cost and their little use in chips. Our damage may be among any element and has to last only a picosecond or less, whereas a measurement is put down to one element, and sees only defects that last far longer. The cause of the miss isn't known. These lowest pairs were each run for 0.5 ps at about 280 K and at 890 K. That of O in Al2O3 healed in one of its two runs, but the next lowest, at 23.7 eV, lasted, as did the other two."], "members": [{"member": "about 3° off [1 0 0], 34° from pointing at a bonded neighbour", "r²SCAN": 26.0}, {"member": "about 3° off [0 1 0], 40° from pointing at a bonded neighbour", "r²SCAN": 21.6}, {"member": "about 3° off [0 0 1], 69° from pointing at a bonded neighbour", "note": "At 24.8 eV the total energy drifted by +1.0 eV, or 4% of the kick.", "r²SCAN": 23.7}, {"member": "about 3° off [−1 0 0], 59° from pointing at a bonded neighbour", "note": "At 39.1 eV a Hf–O distance fell to 1.29 Å, where these PAW files put two free atoms' energy 1.4 eV (4% of the kick) over that with all electrons. At 42.8 eV a Hf–O distance fell to 1.27 Å, where these PAW files put two free atoms' energy 1.7 eV (4% of the kick) over that with all electrons.", "r²SCAN": 41.0}, {"member": "about 3° off the line of one of its bonds, towards that neighbour, 3° from pointing at a bonded neighbour", "note": "At 32.6 eV a Hf–O distance fell to 1.19 Å, where these PAW files put two free atoms' energy 2.9 eV (9% of the kick) over that with all electrons. At 35.7 eV a Hf–O distance fell to 1.17 Å, where these PAW files put two free atoms' energy 3.3 eV (9% of the kick) over that with all electrons.", "r²SCAN": 34.2}, {"member": "about 3° off the line of one of its bonds, away from that neighbour, 33° from pointing at a bonded neighbour", "r²SCAN": 28.4}, {"member": "random direction 1, along [−0.48 0.21 1], 46° from pointing at a bonded neighbour", "note": "At 81.0 eV a Hf–O distance fell to 1.09 Å, where these PAW files put two free atoms' energy 4.7 eV (6% of the kick) over that with all electrons. At 88.7 eV a Hf–O distance fell to 1.09 Å, where these PAW files put two free atoms' energy 4.7 eV (5% of the kick) over that with all electrons.", "r²SCAN": 84.8}, {"member": "random direction 2, along [0.28 −0.91 −1], 45° from pointing at a bonded neighbour", "note": "At 39.1 eV a Hf–O distance fell to 1.29 Å, where these PAW files put two free atoms' energy 1.4 eV (4% of the kick) over that with all electrons.", "r²SCAN": 37.4}, {"member": "random direction 3, along [0.79 −1 0.68], 33° from pointing at a bonded neighbour", "r²SCAN": 28.4}, {"member": "random direction 4, along [1 −0.98 0.34], 17° from pointing at a bonded neighbour", "note": "At 39.1 eV a Hf–O distance fell to 1.20 Å, where these PAW files put two free atoms' energy 2.8 eV (7% of the kick) over that with all electrons. At 42.8 eV a Hf–O distance fell to 1.18 Å, where these PAW files put two free atoms' energy 3.1 eV (7% of the kick) over that with all electrons.", "r²SCAN": 41.0}, {"member": "random direction 5, along [−1 −0.35 0.36], 68° from pointing at a bonded neighbour", "r²SCAN": 34.2}, {"member": "random direction 6, along [0.56 1 0.7], 55° from pointing at a bonded neighbour", "r²SCAN": 34.2}]}, {"quantity": "the threshold displacement energy for a vacancy and an interstitial, in eV", "methods_and_checks": ["Molecular dynamics in r²SCAN, in VASP, from rest, in cells of about 140 to 200 atoms. The damage may be among any of the crystal's elements, and not only the struck one. In oxides this method missed its check against measurements. It sets r²SCAN's least threshold for a vacancy and an interstitial, over 10 to 16 directions, against one study's least threshold for each atom, as measured by irradiation with electrons: Al in Al2O3, 16.4 against 18 eV (−9%, Radiation Effects 74, 181 (1983)); O in Al2O3, 21.6 against 76 eV (−72%, Radiation Effects 74, 181 (1983)); O in MgO, 19.7 against 49 eV (−60%, J. Chem. Phys. 90, 807 (1989)). Other measurements for O in Al2O3 run from 40 to 90 eV. The median error is 60%, against a pass mark of 25%. Of the 3 pairs whose measured values differ by a factor of 1.5 or more, 3 are in the right order, against a mark of 80%, and the error in their log ratios is 81% of those ratios' size, against a mark of 50%. That is 3 of the 6 atoms that were planned, and the rest were left out for their cost and their little use in chips. Our damage may be among any element and has to last only a picosecond or less, whereas a measurement is put down to one element, and sees only defects that last far longer. The cause of the miss isn't known. These lowest pairs were each run for 0.5 ps at about 280 K and at 890 K. That of O in Al2O3 healed in one of its two runs, but the next lowest, at 23.7 eV, lasted, as did the other two."], "members": [{"member": "about 3° off [1 0 0], 34° from pointing at a bonded neighbour", "r²SCAN": 26.0}, {"member": "about 3° off [0 1 0], 40° from pointing at a bonded neighbour", "r²SCAN": 21.6}, {"member": "about 3° off [0 0 1], 69° from pointing at a bonded neighbour", "note": "At 24.8 eV the total energy drifted by +1.0 eV, or 4% of the kick.", "r²SCAN": 23.7}, {"member": "about 3° off [−1 0 0], 59° from pointing at a bonded neighbour", "note": "At 39.1 eV a Hf–O distance fell to 1.29 Å, where these PAW files put two free atoms' energy 1.4 eV (4% of the kick) over that with all electrons. At 42.8 eV a Hf–O distance fell to 1.27 Å, where these PAW files put two free atoms' energy 1.7 eV (4% of the kick) over that with all electrons.", "r²SCAN": 41.0}, {"member": "about 3° off the line of one of its bonds, towards that neighbour, 3° from pointing at a bonded neighbour", "note": "At 32.6 eV a Hf–O distance fell to 1.19 Å, where these PAW files put two free atoms' energy 2.9 eV (9% of the kick) over that with all electrons. At 35.7 eV a Hf–O distance fell to 1.17 Å, where these PAW files put two free atoms' energy 3.3 eV (9% of the kick) over that with all electrons.", "r²SCAN": 34.2}, {"member": "about 3° off the line of one of its bonds, away from that neighbour, 33° from pointing at a bonded neighbour", "r²SCAN": 28.4}, {"member": "random direction 1, along [−0.48 0.21 1], 46° from pointing at a bonded neighbour", "note": "At 81.0 eV a Hf–O distance fell to 1.09 Å, where these PAW files put two free atoms' energy 4.7 eV (6% of the kick) over that with all electrons. At 88.7 eV a Hf–O distance fell to 1.09 Å, where these PAW files put two free atoms' energy 4.7 eV (5% of the kick) over that with all electrons.", "r²SCAN": 84.8}, {"member": "random direction 2, along [0.28 −0.91 −1], 45° from pointing at a bonded neighbour", "note": "At 39.1 eV a Hf–O distance fell to 1.29 Å, where these PAW files put two free atoms' energy 1.4 eV (4% of the kick) over that with all electrons.", "r²SCAN": 37.4}, {"member": "random direction 3, along [0.79 −1 0.68], 33° from pointing at a bonded neighbour", "r²SCAN": 28.4}, {"member": "random direction 4, along [1 −0.98 0.34], 17° from pointing at a bonded neighbour", "note": "At 39.1 eV a Hf–O distance fell to 1.20 Å, where these PAW files put two free atoms' energy 2.8 eV (7% of the kick) over that with all electrons. At 42.8 eV a Hf–O distance fell to 1.18 Å, where these PAW files put two free atoms' energy 3.1 eV (7% of the kick) over that with all electrons.", "r²SCAN": 41.0}, {"member": "random direction 5, along [−1 −0.35 0.36], 68° from pointing at a bonded neighbour", "r²SCAN": 34.2}, {"member": "random direction 6, along [0.56 1 0.7], 55° from pointing at a bonded neighbour", "r²SCAN": 34.2}]}, {"quantity": "the energy stored in the relaxed damage that the weakest damaging kick leaves, in eV", "methods_and_checks": ["Single points in VASP, without spin, on the damage that r²SCAN's molecular dynamics left, relaxed in r²SCAN. The members' damage may be of different kinds. These energies haven't been checked against measurements."], "members": [{"member": "about 3° off [1 0 0], 34° from pointing at a bonded neighbour", "r²SCAN": 4.92, "PBEsol": 4.72, "RPBE": 4.77, "HSE06": 5.08}, {"member": "about 3° off [0 1 0], 40° from pointing at a bonded neighbour", "r²SCAN": 4.97, "PBEsol": 4.77, "RPBE": 4.8, "HSE06": 5.12}, {"member": "about 3° off [0 0 1], 69° from pointing at a bonded neighbour", "note": "At 24.8 eV the total energy drifted by +1.0 eV, or 4% of the kick.", "r²SCAN": 5.08, "PBEsol": 4.89, "RPBE": 4.96, "HSE06": 5.25}, {"member": "about 3° off [−1 0 0], 59° from pointing at a bonded neighbour", "note": "At 39.1 eV a Hf–O distance fell to 1.29 Å, where these PAW files put two free atoms' energy 1.4 eV (4% of the kick) over that with all electrons. At 42.8 eV a Hf–O distance fell to 1.27 Å, where these PAW files put two free atoms' energy 1.7 eV (4% of the kick) over that with all electrons.", "r²SCAN": 4.87, "PBEsol": 4.7, "RPBE": 4.78, "HSE06": 5.04}, {"member": "about 3° off the line of one of its bonds, towards that neighbour, 3° from pointing at a bonded neighbour", "note": "At 32.6 eV a Hf–O distance fell to 1.19 Å, where these PAW files put two free atoms' energy 2.9 eV (9% of the kick) over that with all electrons. At 35.7 eV a Hf–O distance fell to 1.17 Å, where these PAW files put two free atoms' energy 3.3 eV (9% of the kick) over that with all electrons.", "r²SCAN": 4.88, "PBEsol": 4.71, "RPBE": 4.8, "HSE06": 5.06}, {"member": "about 3° off the line of one of its bonds, away from that neighbour, 33° from pointing at a bonded neighbour", "r²SCAN": 4.83, "PBEsol": 4.64, "RPBE": 4.73, "HSE06": 4.96}, {"member": "random direction 1, along [−0.48 0.21 1], 46° from pointing at a bonded neighbour", "note": "At 81.0 eV a Hf–O distance fell to 1.09 Å, where these PAW files put two free atoms' energy 4.7 eV (6% of the kick) over that with all electrons. At 88.7 eV a Hf–O distance fell to 1.09 Å, where these PAW files put two free atoms' energy 4.7 eV (5% of the kick) over that with all electrons.", "r²SCAN": 5.07, "PBEsol": 4.85, "RPBE": 4.94, "HSE06": 5.19}, {"member": "random direction 2, along [0.28 −0.91 −1], 45° from pointing at a bonded neighbour", "note": "At 39.1 eV a Hf–O distance fell to 1.29 Å, where these PAW files put two free atoms' energy 1.4 eV (4% of the kick) over that with all electrons.", "r²SCAN": 5.08, "PBEsol": 4.86, "RPBE": 4.93, "HSE06": 5.21}, {"member": "random direction 3, along [0.79 −1 0.68], 33° from pointing at a bonded neighbour", "r²SCAN": 5.11, "PBEsol": 4.9, "RPBE": 4.99, "HSE06": 5.28}, {"member": "random direction 4, along [1 −0.98 0.34], 17° from pointing at a bonded neighbour", "note": "At 39.1 eV a Hf–O distance fell to 1.20 Å, where these PAW files put two free atoms' energy 2.8 eV (7% of the kick) over that with all electrons. At 42.8 eV a Hf–O distance fell to 1.18 Å, where these PAW files put two free atoms' energy 3.1 eV (7% of the kick) over that with all electrons.", "r²SCAN": 5.05, "PBEsol": 4.84, "RPBE": 4.89, "HSE06": 5.21}, {"member": "random direction 5, along [−1 −0.35 0.36], 68° from pointing at a bonded neighbour", "r²SCAN": 5.06, "PBEsol": 4.85, "RPBE": 4.93, "HSE06": 5.21}, {"member": "random direction 6, along [0.56 1 0.7], 55° from pointing at a bonded neighbour", "r²SCAN": 4.93, "PBEsol": 4.76, "RPBE": 4.81, "HSE06": 5.11}], "agreement": {"margin": 0.2, "all methods": {"on_each_member's_sign": {"agree": 12, "disagree": 0}, "on_each_pair's_order": {"agree": 3, "disagree": 0, "too_close_to_tell": 63}}, "PBEsol against r²SCAN": {"on_each_member's_sign": {"agree": 12, "disagree": 0}, "on_each_pair's_order": {"agree": 5, "disagree": 0, "too_close_to_tell": 61}, "mean_difference": -0.197, "mean_absolute_difference_as_percent_of_the_mean_size": 3.9, "mean_absolute_difference_in_changes_between_members_as_percent_of_their_mean_size": null}, "RPBE against r²SCAN": {"on_each_member's_sign": {"agree": 12, "disagree": 0}, "on_each_pair's_order": {"agree": 4, "disagree": 0, "too_close_to_tell": 62}, "mean_difference": -0.127, "mean_absolute_difference_as_percent_of_the_mean_size": 2.5, "mean_absolute_difference_in_changes_between_members_as_percent_of_their_mean_size": null}, "HSE06 against r²SCAN": {"on_each_member's_sign": {"agree": 12, "disagree": 0}, "on_each_pair's_order": {"agree": 9, "disagree": 0, "too_close_to_tell": 57}, "mean_difference": 0.156, "mean_absolute_difference_as_percent_of_the_mean_size": 3.1, "mean_absolute_difference_in_changes_between_members_as_percent_of_their_mean_size": null}}}]}